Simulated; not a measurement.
{"formula": "C6H14AgClN2O4", "space_group": "P2_1/m", "property": "Bader charges", "method": {"name": "r²SCAN+rVV10, with Bader's analysis of the density", "program": "our DFT code", "known_error": "In our tests on over 100 crystals, our DFT code's and VASP's mean charges of an element differed by 0.01 e in the median, and by about 0.3 e at most, in perchlorates, where our DFT code's match a calculation with all the electrons."}, "notes": ["Sites are numbered by element in the order of the structure's list, and are given only where an element's atoms differ by 0.05 e or more.", "A Bader charge is not an oxidation state: in a salt it's usually smaller, and in an alloy it also counts how the atoms share the space.", "Our own script averages the atoms' charges, and gives any maximum of the density on a bond between two like atoms of a non-metal or metalloid to those atoms.", "The remaining notes are on the crystal's structure and ground state.", "r²SCAN+rVV10 puts Cu's and Ag's filled d levels too high, so such a compound's gap is typically 0.6 to 1.1 eV too narrow, and can close."], "structure": {"cell": {"a": 6.211, "b": 9.758, "c": 8.314, "beta": 107.01}, "sites": [["Ag", "2a", 0, 0, 0], ["C", "2e", 0.2537, 0.25, 0.2554], ["C", "2e", 0.6882, 0.25, 0.1935], ["C", "4f", 0.3947, 0.1204, 0.2828], ["C", "4f", 0.4544, 0.6205, 0.8316], ["O", "2e", 0.0982, 0.25, 0.8217], ["O", "2e", 0.4313, 0.25, 0.7361], ["O", "4f", 0.1084, 0.1281, 0.5782], ["N", "4f", 0.2416, 0.0002, 0.2455], ["H", "2e", 0.1428, 0.25, 0.3351], ["H", "2e", 0.148, 0.25, 0.1238], ["H", "2e", 0.7882, 0.25, 0.1049], ["H", "2e", 0.8068, 0.25, 0.3202], ["H", "4f", 0.1535, 0.5062, 0.3314], ["H", "4f", 0.3352, 0.5872, 0.2577], ["H", "4f", 0.3464, 0.5297, 0.8078], ["H", "4f", 0.438, 0.1157, 0.038], ["H", "4f", 0.4991, 0.115, 0.4147], ["Cl", "2e", 0.1858, 0.25, 0.678]], "relaxed_in": "r²SCAN+rVV10", "starting_structure": "a measured one from the Crystallography Open Database"}, "values": {"mean_charges_e": {"Ag": 0.54, "C": 0.12, "O": -1.05, "N": -1.1, "H": 0.13, "Cl": 3.28}, "charges_of_unlike_sites_e": {"C1": -0.01, "C2": 0.02, "C3": 0.35, "C4": 0.01, "H1": 0.04, "H2": 0.01, "H3": -0.01, "H4": 0.02, "H5": 0.43, "H6": 0.43, "H7": 0.01, "H8": 0.01, "H9": 0.01}, "mean_basin_volumes_Å3": {"Ag": 23.5, "C": 7.5, "O": 16.5, "N": 12.6, "H": 5.3, "Cl": 5.4}}, "ground_state": {"method": "r²SCAN+rVV10", "program": "our DFT code", "energy_above_hull_meV_per_atom": 445, "magnetic_order": "none"}, "notes_on_the_results": {"notes": ["The remaining notes are on the crystal's structure and ground state.", "Its volume ends 5% smaller than in the measured structure from which it began. The calculation leaves out thermal and zero-point expansion."]}, "run_times": {"this_property": ["Our DFT code, r²SCAN+rVV10 single point with Bader charges (56 atoms, 80 k-points): 27 s on 16 vCPUs (AMD EPYC)."]}}